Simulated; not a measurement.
{"formula": "CrFeIr2", "space_group": "P4/mmm", "property": "Mössbauer parameters", "of": {"nucleus": "193Ir"}, "method": {"name": "r²SCAN", "program": "dft", "known_error": "These runs use the DFT code's usual PAW data, as the ground state did."}, "notes": ["The hyperfine field rests on the calculated magnetic order, leaves out its orbital and dipolar parts, which can be as large, and isn't given as a value. It has hardly been tested at this nucleus, and may be several times off.", "Spin–orbit coupling is left out, which can move the gradients at and beside Ir. In our tests it moved some heavy elements' by next to nothing, and Bi's in Bi₂Se₃ by over half.", "The gradients are those of the magnetic state, whose order, uneven filling of the orbitals or slight distortion can give a site a gradient or an asymmetry that the structure's symmetry forbids.", "The remaining notes are on the crystal's structure and ground state.", "r²SCAN can give a metal moments that are too large, or that the real one lacks, and can choose the wrong order."], "values": {"sites": {"Ir": {"isomer_shift_mm_per_s": 0.85, "quadrupole_splitting_mm_per_s": 1.54, "Vzz_1e21_V_per_m2": 9.98, "asymmetry": 0, "Vzz_axis": "along c", "contact_hyperfine_field_T": null}}}, "structure": {"cell": {"a": 2.73, "c": 7.193}, "sites": [["Cr", "1a", 0, 0, 0], ["Fe", "1b", 0, 0, 0.5], ["Ir", "2h", 0.5, 0.5, 0.2575]], "relaxed_in": "r²SCAN", "starting_structure": "a calculated one from the Alexandria database"}, "ground_state": {"method": "r²SCAN", "program": "dft", "energy_above_hull_meV_per_atom": 0, "magnetic_order": "antiferromagnetic"}, "notes_on_the_results": {"notes": ["The parameters are for atoms at rest. Velocities are for the γ ray of 73 keV. The splitting has the sign of eQVzz, for the ground level's tabulated quadrupole moment Q of +751 mb (Stone, IAEA, INDC(NDS)-0833, 2021).", "At Ir the calculation gives a contact hyperfine field of zero.", "By Löwdin's projections in the DFT code, Ir's d orbitals hold 8.01 electrons, and dxy + dx²−y² − (dxz + dyz)/2 − dz² is −0.09, with z along the axis of Vzz. These counts move charge from anions to cations, so they compare only between sites with like neighbours, and to about 0.03 electron. A positive imbalance makes Vzz more positive, but uneven p orbitals, which aren't counted, often outweigh it.", "The isomer shift is against Ir metal, from the density at the nucleus by a straight line that is fitted to the measured shifts of 7 sites. So few sites make the known error itself unsure, and five of them are complex ions, which we calculated in salts of our own choice."]}, "run_times": {"this_property": ["r²SCAN single point with electric field gradients (8 atoms, 3,600 k-points, spin-polarised): 43 s on 16 vCPUs (Intel Xeon).", "r²SCAN single point with electric field gradients on a coarser k-mesh as a check (8 atoms, 1,728 k-points, spin-polarised): 3.7 min on 4 vCPUs (Intel Xeon).", "r²SCAN single point (8 atoms, 810 k-points, spin-polarised): 2.0 min on 4 vCPUs (Intel Xeon).", "Together these used 35 vCPU-minutes."]}}